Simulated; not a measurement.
{"property": "adsorption energy", "adsorbate": "BCl3", "adsorbate_name": "boron trichloride", "adsorbate_formula": "BCl3", "surface": "bare α-MoO₃(010)", "series": ["Adsorption of BCl3 on bare oxides, changing the oxide"], "definition": "The energy of the slab with one adsorbate, less those of the relaxed clean slab and the free adsorbate, so that a negative one means binding. It has no zero-point, thermal or spin–orbit term.", "method": "Plane-wave PAW DFT, with a dipole correction and Gaussian smearing of 0.01 eV, extrapolated to none. r²SCAN+rVV10 relaxed the slabs at a cutoff of 570 eV with a shifted 2×2 mesh. rev-vdW-DF2, RPBE-D3, HSE06-D3 and ωB97M-V are self-consistent single points on those structures, at 510 eV (570 for ωB97M-V). D3 is the dftd3 library's, with zero damping for RPBE and Becke–Johnson damping for HSE06. The free adsorbate is in a box, at Γ. The DFT code's cutoffs are the middle of a smooth edge, and its single points have its search for lower electronic states. The slab's runs have no spin, and that with the adsorbate was tested for a magnetic state.", "slab": "The slab was cut from the bulk crystal, with one double layer of octahedra, of which the lower Mo and two in three of their O are held. Its cell has 54 O and 18 Mo, and one adsorbate on one side, which is 0.77 per nm².", "search": "The learned potential PET-MAD with D3 and another learned potential proposed poses from 208 starts and 48 further moves. DFT took a few steps in 10 trials, and went on to relax 4. The search was for the whole molecule, and didn't look for its reactions, whose products may lie much lower. Starts were put in contact, so a barrier may lie between the gas and a structure here.", "known_errors": "Against 25 measured energies of small molecules on bare MgO, TiO₂ and ZnO, r²SCAN+rVV10 passed our check. It missed them by 0.12 eV on average (20% of their mean), always binding too strongly, and changes between like cases by 0.08 eV (23%). The other methods' errors in the energies were 9% in rev-vdW-DF2, 17% in RPBE-D3, 24% in HSE06-D3 and 19% in ωB97M-V. None of those adsorbates had B or Cl, so this case counts as unchecked. In 76 adsorptions of molecules on silicon and, less often, its oxide and nitride, mostly weak ones, the mean differences from our values corrected to CCSD(T) were 8% (0.05 eV) for r²SCAN+rVV10, 10% for rev-vdW-DF2, 12% for ωB97M-V, 15% for RPBE-D3 and 17% for HSE06-D3. In 70 random cases, two searches that were at least as thorough as this one differed by over 0.05 eV in five (by up to 1.2 eV, or about 50%), and in a sixth only one of them found a minimum with the molecule whole. So a lower structure is missed in a few per cent or more. In 25 cases, 1.3 to 2 times the area moved the energy by 0.02 eV on average (1%), and 0.19 at most. In 27 cases on nine crystalline faces, a slab half as thick again moved it by 0.01 eV on average (1%) and 0.08 at most, but on rutile TiO₂(110) the thickness moved it by up to 0.3 eV (12%).", "notes": ["The face's indices are those of the setting Pbnm. The slab is one sheet, which is too thin for a step that removes Mo."], "adsorption_energy_eV": {"r²SCAN+rVV10": -0.31, "rev-vdW-DF2": -0.24, "RPBE-D3": -0.26, "HSE06-D3": -0.35, "ωB97M-V": -0.32}, "agreement": "The 5 functionals agree on the sign. They span 0.11 eV, or 35% of r²SCAN+rVV10's value.", "in_r²SCAN+rVV10": {"geometry": {"about": "A bond here is a distance within 0.4 Å of the sum of two covalent radii, or 0.3 Å with H.", "binding": "No atom of it is within bonding distance of the surface, and it has no ordinary hydrogen bond.", "pair_that_comes_nearest_to_a_bond_ang": {"adsorbate B to surface O": 2.78}, "height_of_its_lowest_Cl_over_the_outermost_O_ang": 2.0, "its_most_changed_bonds_free_and_adsorbed_ang": {"B–Cl": [[1.739, 1.745], [1.739, 1.745], [1.739, 1.737]]}, "largest_move_in_the_slab_but_for_H_ang": {"O": 0.09}, "shortest_distance_to_its_periodic_images_ang": 8.01}, "parts_of_the_energy_eV": {"straining_the_slab": 0.01, "straining_the_adsorbate": 0.0, "joining_the_two_in_those_shapes": -0.32}, "rVV10's_term_within_the_whole_eV": -0.23, "bader_charges_e": {"net_on_the_adsorbate's_atoms": 0.03}, "dipole_of_the_free_adsorbate_debye": 0.0, "shift_of_the_vacuum_level_on_adsorption_eV": -0.03, "vibrations": {"about": "Harmonic and unscaled. The slab is fixed. Modes against the surface are rough, and those under 100 cm⁻¹ aren't listed.", "free_per_cm": [956, 953, 471, 455, 254, 254], "adsorbed_per_cm": [950, 932, 466, 439, 255, 254], "change_of_zero_point_energy_on_adsorption_eV": 0.01}, "other_relaxed_structures": [{"binding": "Its B is bonded to 1 O of the surface.", "closest_bonds": ["adsorbate B (which had bonds to 3 Cl) to surface O (which had bonds to 1 Mo), 1.56 Å"], "energy_from_the_same_zero_eV": -0.15}], "structure": {"about": "In Å, from the slab's nearest atom, with z along the outward normal.", "cell_ang": [[11.036, 0.0, 0.0], [0.0, 11.71, 0.0], [0.0, 0.0, 27.0]], "adsorbate": ["B -0.01 -1.32 2.45", "Cl 1.50 -2.06 2.01", "Cl -0.02 0.14 3.39", "Cl -1.53 -2.07 1.99"], "nearest_atoms_of_the_slab": ["O 0.00 0.00 0.00", "O 0.00 -4.07 -0.02", "O -3.68 -3.98 0.00", "O 3.67 -3.98 0.00", "O -3.69 -0.07 0.00", "O 3.68 -0.07 0.00", "O 0.00 -2.08 -1.82", "Mo 0.00 -3.82 -1.66", "Mo 0.00 0.10 -1.67", "O -3.68 -2.08 -1.88"]}}, "orbital_levels_from_the_vacuum_eV": {"about": "A thin slab's edges differ from a thick crystal's, and may be those of either face. An empty level within 1.2 eV of the vacuum is left out.", "r²SCAN+rVV10": {"clean_slab_over_the_whole_zone": {"highest_filled": -8.9, "lowest_empty": -6.58}, "free_adsorbate": {"highest_filled": -8.0, "lowest_empty": -2.4}, "clean_slab_on_the_mesh": {"highest_filled": -9.01, "lowest_empty": -6.4}, "with_the_adsorbate_on_the_mesh": {"highest_filled": -8.07, "lowest_empty": -6.37, "shares_of_those_on_the_adsorbate": [0.98, 0.0]}}, "HSE06": {"clean_slab_over_the_whole_zone": {"highest_filled": -9.62, "lowest_empty": -6.35}, "free_adsorbate": {"highest_filled": -8.71, "lowest_empty": -2.19}, "clean_slab_on_the_mesh": {"highest_filled": -9.74, "lowest_empty": -6.15}, "with_the_adsorbate_on_the_mesh": {"highest_filled": -8.75, "lowest_empty": -6.13, "shares_of_those_on_the_adsorbate": [0.98, 0.0]}}}, "runs_below": "They are those on the slab with its adsorbate, and any that ran out of memory. The references' had like inputs, and are left out with their warnings. The first steps were stopped after six on purpose, which the DFT code can call a failure.", "run_times": ["relaxations with a learned potential, and not DFT (76 atoms): 23 s on one shared H100.", "search for poses with the learned potential PET-MAD-S 1.6.0 and D3 (76 atoms): 650 s on 16 vCPUs (Intel Xeon).", "r²SCAN+rVV10 first steps from several poses in the DFT code, 3 runs (76 atoms): 379 to 630 s each on 8 vCPUs (AMD EPYC, Intel Xeon).", "r²SCAN+rVV10 relaxation, 3 runs (76 atoms): 48 to 334 s each on 8 vCPUs (AMD EPYC, Intel Xeon).", "r²SCAN+rVV10 forces at displaced structures, for vibrations, in the DFT code (76 atoms): 2,973 s on 8 vCPUs (Intel Xeon).", "r²SCAN+rVV10 single point, 3 runs (76 atoms): 327 to 945 s each on 8 vCPUs (AMD EPYC, Intel Xeon).", "rev-vdW-DF2 and RPBE single points (76 atoms): 138 s on 8 vCPUs (Intel Xeon).", "HSE06 single point (76 atoms): 1,849 s on 8 vCPUs (Intel Xeon).", "run in the DFT code that needed more memory: 1,379 s on 8 vCPUs (AMD EPYC).", "ωB97M-V single point (76 atoms): 2,751 s on 16 vCPUs (Intel Xeon)."]}